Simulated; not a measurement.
{"formula": "NaH3As2O7", "space_group": "C2/m", "property": "relaxed structure and formation energy", "method": {"name": "r²SCAN", "program": "dft", "known_error": "On oxides and halides in our tests, it missed measured formation enthalpies by 0.07 eV per atom and volumes by 1% on average. Its competing phases and elements may have used any of our builds. Put on one zero, their energies agreed within 0.13 meV per atom in nine of ten, but about one magnetic run in fifty ended in another state."}, "notes": ["A learned potential took the relaxation's first steps, and DFT finished it. No distortion of lower symmetry was looked for, except any that an order of spins or orbitals brings, so the crystal may be unstable against one.", "The hull is built from a list of measured and predicted phases of these elements, in the same method. Most of those were relaxed by a learned potential and then loosely by DFT, which in a few left the potential's cell as it was.", "The formation energy leaves out zero-point energy, which matters with so much hydrogen.", "A label such as H1 counts that element's sites, in the structure's order.", "The formation energy is relative to bcc Na, H₂ molecules, black As (not its usual form) and O₂ molecules.", "Our list of phases has no other structure of this formula, so none was compared.", "The gap in r²SCAN is typically 20 to 30% too narrow, by our tests."], "values": {"formation_energy_eV_per_atom": -1.348, "energy_above_hull_meV_per_atom": 0, "cohesive_energy_eV_per_atom": 3.94, "band_gap_eV": 4.26, "gap_is_direct": false, "least_direct_gap_eV": 4.42, "density_g_per_cm3": 3.31, "volume_Å3_per_atom": 11.1, "magnetic_order": "none", "dimensions_of_bonding": 3, "is_polar": false, "nearest_neighbours_Å": {"H–O": 0.97, "As–O": 1.62, "Na–O": 2.29}, "neighbours": {"Na": "6 O (2 at 2.29, 2 at 2.30 and 2 at 2.52 Å)", "H1": "1 O at 1.01 Å, facing 1 O at 1.59 Å (O–H···O 168°)", "H2": "1 O at 0.97 Å, facing 1 O at 1.92 Å (O–H···O 164°)", "As1": "6 O (2 at 1.77, 2 at 1.84 and 2 at 1.90 Å) [AsO₆ octahedron, angles 80 to 98°]", "As2": "4 O (1 at 1.62, 2 at 1.73 and 1 at 1.74 Å) [AsO₄ tetrahedron, angles 104 to 117°]", "O1": "1 As at 1.62 Å and 2 Na at 2.30 Å", "O2": "1 H at 1.01 Å and 1 As at 1.74 Å", "O3": "1 H at 1.59 Å (bonded to another atom) and 2 As at 1.84 Å (As–O–As 100°)", "O4": "1 H at 0.97 Å, 1 As at 1.77 Å and 1 Na at 2.29 Å", "O5": "2 As at 1.73 and 1.90 Å (117° apart) and 1 Na at 2.52 Å"}, "shortest_distances_of_other_pairs_Å": {"Na–Na": 3.31}, "lowest_mixture_of_other_formulas": [{"formula": "NaHAs2O6", "space_group": "P2_1/c", "share_of_atoms": 0.769, "formation_energy_eV_per_atom": -1.431, "structure_is_by_analogy": true}, {"formula": "H2O", "space_group": "Cmc2_1", "share_of_atoms": 0.231, "formation_energy_eV_per_atom": -1.045, "structure_is_from": "the Materials Project"}], "energy_above_that_mixture_meV_per_atom": -7}, "structure": {"cell": {"a": 11.501, "b": 9.271, "c": 6.007, "beta": 115.65}, "sites": [["Na", "4g", 0, 0.1784, 0], ["H", "4i", 0.319, 0, 0.6856], ["H", "8j", 0.1409, 0.1574, 0.5489], ["As", "4h", 0, 0.3482, 0.5], ["As", "4i", 0.2869, 0, 0.0511], ["O", "4i", 0.1508, 0, 0.072], ["O", "4i", 0.2463, 0, 0.737], ["O", "4i", 0.4105, 0, 0.5491], ["O", "8j", 0.0905, 0.2234, 0.4157], ["O", "8j", 0.1167, 0.3491, 0.8397]], "relaxed_in": "r²SCAN", "before_relaxation": {"source": "a guess, made by putting other elements into another crystal's structure, and relaxing or resizing it with learned potentials", "space_group": "C2/m", "cell": {"a": 11.623, "b": 9.409, "c": 6.036, "beta": 116.02}, "sites": [["Na", "4g", 0, 0.1775, 0], ["H", "4i", 0.3185, 0, 0.6916], ["H", "8j", 0.1408, 0.1635, 0.5512], ["As", "4h", 0, 0.3505, 0.5], ["As", "4i", 0.2873, 0, 0.0543], ["O", "4i", 0.1523, 0, 0.0745], ["O", "4i", 0.2463, 0, 0.7402], ["O", "4i", 0.4115, 0, 0.5496], ["O", "8j", 0.0891, 0.2263, 0.4157], ["O", "8j", 0.1171, 0.3507, 0.8389]]}}, "notes_on_the_results": {"notes": ["Through its 6 O, Na shares edges with 1 Na and 2 As, and corners with 4 As. Through its 6 O, As1 shares edges with 2 Na and 1 As, and corners with 2 As (As–O–As 117°). Through its 4 O, As2 shares corners with 4 Na and 2 As (As–O–As 117°).", "The relaxed crystal is itself among the listed phases, one built by analogy with a form of LiH₃As₂O₇.", "No moments survive from a start with parallel spins.", "The band gap is indirect, from the zone-boundary point k = (0, 0, 0.5) to Γ. The least direct gap lies at Γ. Here k is in the reciprocal axes of the conventional cell."]}, "run_times": {"relaxation_and_ground_state": ["The learned potential PET-MAD, first guess at the structure, which DFT may not use (26 atoms): 14 s on 4 vCPUs (AMD EPYC).", "r²SCAN single point (26 atoms, 32 k-points, spin-polarised): 25 s on 4 vCPUs (Intel Xeon).", "r²SCAN single point (26 atoms, 147 k-points): 6 s on 16 vCPUs (AMD EPYC).", "r²SCAN relaxation (26 atoms, 32 k-points, 7 steps): 8 s on 16 vCPUs (AMD EPYC).", "r²SCAN single point with band energies, 2 runs (26 atoms, 32 k-points): 9 s (bands at 85 k-points) and 9 s (bands at 19 k-points) on 16 vCPUs.", "r²SCAN single point with band energies (26 atoms, 32 k-points, bands at 9 k-points): 18 s on 4 vCPUs (Intel Xeon).", "Together these used 12 vCPU-minutes."]}}